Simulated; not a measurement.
{"formula": "Sn8Sb3", "space_group": "R-3m", "property": "electric field gradients and quadrupole couplings", "method": {"name": "r²SCAN+rVV10", "program": "dft", "known_error": "In our tests on 74 crystals, 83 quadrupole couplings of various elements lay typically 10% from the measured ones, and within 25% four times in five, though small ones can be far off."}, "notes": ["The gradients are for atoms at rest. Vzz is the tensor's principal value of largest size. A coupling is the size of eQVzz/h, for the isotope's tabulated quadrupole moment Q (Stone, IAEA, INDC(NDS)-0833, 2021). A site's number counts its element's sites in the structure's order.", "Spin–orbit coupling is left out, which can move the gradients at and beside Sn and Sb. In our tests it moved some heavy elements' by next to nothing, and Bi's in Bi₂Se₃ by over half."], "caution": "Some of these results are doubtful; see the notes after them.", "values": {"sites": {"Sn1": {"Vzz_1e21_V_per_m2": null}, "Sn2": {"Vzz_1e21_V_per_m2": null}, "Sn3": {"Vzz_1e21_V_per_m2": null}, "Sn4": {"Vzz_1e21_V_per_m2": -2.1, "asymmetry": 0.0}, "Sb1": {"Vzz_1e21_V_per_m2": 2.04, "asymmetry": 0.0, "Vzz_axis": "along c", "isotope": "121Sb", "quadrupole_coupling_size_MHz": 26.8, "highest_NQR_line_MHz": 8.05}, "Sb2": {"Vzz_1e21_V_per_m2": 1.47, "asymmetry": 0.0, "Vzz_axis": "along c", "isotope": "121Sb", "quadrupole_coupling_size_MHz": 19.3, "highest_NQR_line_MHz": 5.79}}}, "structure": {"cell": {"a": 4.294, "c": 58.667}, "sites": [["Sn", "6c", 0, 0, 0.0906], ["Sn", "6c", 0, 0, 0.1822], ["Sn", "6c", 0, 0, 0.3634], ["Sn", "6c", 0, 0, 0.4554], ["Sb", "3a", 0, 0, 0], ["Sb", "6c", 0, 0, 0.272]], "relaxed_in": "r²SCAN+rVV10", "starting_structure": "a calculated one from the Alexandria database"}, "ground_state": {"method": "r²SCAN+rVV10", "program": "dft", "energy_above_hull_meV_per_atom": 49, "magnetic_order": "none"}, "notes_on_the_results": {"notes": ["In 10²¹ V/m², Vzz comes out as −0.37 (asymmetry 0.00) at Sn1, −0.26 (asymmetry 0.00) at Sn2 and +0.21 (asymmetry 0.00) at Sn3. That isn't given as a value, since it changes much with the k-points.", "At Sb1, a coarser mesh of k-points changes the gradient by 19%.", "By Löwdin's projections, Sb1's p orbital along the axis of Vzz holds 1.11 electrons, and the two across it 1.13 each on average; Sb2's p orbital along the axis of Vzz holds 1.10 electrons, and the two across it 1.11 each on average. These counts move charge from anions to cations, so they compare only between sites with like neighbours, and to about 0.03 electron. In our tests an imbalance of under 0.2 electron followed the gradient poorly.", "At Sn4, a coarser mesh of k-points may change the gradient by up to a quarter, or by 0.04 × 10²¹ V/m² where it is small."]}, "run_times": {"this_property": ["r²SCAN+rVV10 single point with electric field gradients, 2 runs (11 atoms): 11 s (361 k-points) and 13 s (675 k-points) on 16 vCPUs.", "r²SCAN+rVV10 single point (11 atoms, 361 k-points): 13 s on 16 vCPUs (AMD EPYC).", "Together these used 9.9 vCPU-minutes."]}}